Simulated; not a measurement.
{"material": "amorphous SiO₂/largely crystalline HfO₂ with an oxide layer of 50% Dy and 50% Mg", "family": "dipole layers between amorphous silica and largely crystalline hafnia", "design": {"dopant": "Mg", "codopant": "Dy", "share": 50}, "added_cations_1e14_per_cm2": {"Dy": 3.63, "Mg": 3.63}, "method": "Learned potentials made this structure. NEP89 quenched the two films, and PET-MAD relaxed them, and then, with every mass set to 25 u, melted the middle of the stack at 5000 K, held it at 3200 K for 4.5 ps, cooled it to 1400 K in 9 ps and then to 100 K, and relaxed it. r²SCAN in our DFT code at 500 eV (PAW, Γ point, dipole correction) then relaxed it for up to 12 steps, towards 0.12 eV/Å. Atoms tagged 0 stayed where the potentials put them, and those tagged 2 moved as one body. The undoped stacks' and crystalline oxides' values were calculated beforehand in our DFT code, with the same PAW files. A threshold shift is the vacuum step of a blank, which is the same stack with a layer of HfO₂, less this stack's. The learned potential is poor for open 4f shells, so it melted Y in place of Dy, and only the DFT relaxation tells the two apart. There Dy is trivalent, with its 4f electrons held in the core, so their levels are left out of the gap.", "check_against_measurements": "This method missed its check: for six elements, differences between mean shifts were 0.32 V off, where 0.25 was allowed and predicting no change gives 0.44. That supports a large change's direction, and not its size. The other quantities are unchecked. Measured with Dy alone, in other stacks: about −0.25 V from a 1 nm cap, of which an unknown share reached the interface (Van Elshocht et al., Journal of Vacuum Science and Technology B 27, 209, 2009).", "limits": "There is no silicon channel, gate metal or fixed charge, and the layer was put at the interface by hand. The potentials have no explicit long-range electrostatics. PET-MAD's energies favour large dipoles more than r²SCAN's do, so it probably exaggerates differences between layers. The slab's free faces can set its gap. The melt's height is fixed by an assumed volume for each oxide, which the added thickness mostly repeats.", "note": "This is one small glass. Its step scatters from glass to glass by 0.6 to 1.2 V, depending on the layer, so only the mean of many is a prediction. A state's shares are as our DFT code divides it among the atoms, and another division would give other shares.", "caution": "Some of these results are doubtful; see the notes after them.", "zero_of_the_shifts": "The blank only adds HfO₂ to HfO₂, which should shift nothing, yet its vacuum step lies 0.26 ± 0.05 V from that of the stack with no layer, for an unknown cause. So the zero of these shifts is unsure by about that much, and those from the blank were mostly more negative than the measured ones.", "threshold_shift_of_all_cells_V": {"mean": -0.388, "standard_error": 0.078, "cells": 128, "mean_from_the_stack_with_no_layer": -0.124}, "r2SCAN": {"vacuum_step_hafnia_less_silica_eV": 0.14, "slab_gap_eV": 2.912, "highest_filled_state_shares": {"Si": 0.03, "O": 0.93, "Hf": 0.03, "Mg": 0.01, "Dy": 0.0}, "lowest_empty_state_shares": {"Si": 0.31, "O": 0.5, "Hf": 0.0, "Mg": 0.0, "Dy": 0.18}, "threshold_shift_V": -2.542, "largest_force_left_eV_per_angstrom": 0.104, "dopants": {"Dy": {"effective_coordination_number": 4.93, "oxygen_bond_angstrom": 2.238, "share_of_its_oxygens_on_Si": 0.69, "share_of_its_oxygens_on_Hf": 0.44}, "Mg": {"effective_coordination_number": 3.83, "oxygen_bond_angstrom": 1.982, "share_of_its_oxygens_on_Si": 0.44, "share_of_its_oxygens_on_Hf": 0.75}}, "Si_O_Si_bridges": 38, "oxygens_on_one_Si": 20, "O_O_bonds": 0}, "structure_from_the_learned_potentials": {"cell_angstrom": [10.5, 10.5, 29.0], "elements": "Si O O O O O Si Si Si O O Si O O O O Si O Si O O Si Si O O O Si O O Si O O Si Si O Si O Si O O Si Si Si O O O O O Si O O O O O O O O O Si O O O Si O Si O Si O O O Si O Hf Hf Hf O O O O O O O O O O O O Hf Hf Hf O O Hf Hf Hf O Hf Hf O Hf Hf O O O O O Hf O O O Hf Hf O Hf O O O Hf O Hf O O O O O O O O Hf O O O O O O Hf Hf Hf O Hf O O O O O O O O O Mg Dy O Mg O Mg O Dy O Dy Mg Dy O", "tags": "111000101110100101011000000101000111100011001001010100101011011010010101222211222112211111121122212121211122111121112212211112222212212122211122111111111111111111", "positions_angstrom": [[8.182, 4.368, 11.271], [8.943, 5.208, 10.08], [3.815, 10.452, 9.594], [1.648, 9.165, 5.815], [3.771, 7.743, 5.437], [7.476, 1.032, 6.078], [0.242, 0.568, 14.811], [8.667, 5.42, 8.492], [3.901, 3.0, 16.201], [2.659, 1.712, 11.288], [4.484, 3.464, 11.398], [5.131, 8.196, 6.224], [3.07, 6.642, 15.483], [7.151, 5.95, 8.372], [3.136, 3.356, 7.381], [7.798, 0.473, 12.314], [9.757, 3.975, 6.469], [7.319, 5.264, 12.289], [4.71, 3.02, 7.353], [0.851, 0.266, 10.324], [2.23, 3.949, 9.741], [0.182, 9.459, 6.431], [2.316, 7.725, 6.134], [6.136, 0.165, 8.101], [9.752, 8.157, 6.094], [8.655, 4.036, 7.658], [6.038, 0.501, 6.541], [2.658, 9.493, 11.687], [9.465, 2.635, 5.664], [2.79, 3.36, 11.194], [4.958, 1.707, 6.415], [1.26, 6.576, 5.714], [10.224, 6.617, 6.279], [2.577, 0.228, 10.655], [7.808, 5.412, 15.434], [5.617, 2.794, 10.393], [5.516, 6.965, 14.426], [5.891, 5.716, 7.383], [1.317, 1.88, 8.682], [0.708, 3.971, 7.186], [5.497, 0.004, 9.62], [0.943, 3.945, 17.006], [0.189, 0.71, 8.841], [9.818, 6.382, 7.851], [1.242, 7.291, 11.545], [0.458, 9.828, 8.007], [9.933, 0.17, 5.716], [5.74, 1.227, 10.681], [9.016, 1.282, 6.432], [10.293, 10.162, 13.494], [6.062, 6.858, 6.209], [9.185, 9.559, 10.877], [9.345, 1.273, 8.052], [4.539, 5.926, 8.274], [3.554, 7.538, 10.124], [2.402, 7.455, 7.744], [9.316, 3.423, 11.987], [9.585, 5.311, 5.541], [2.734, 7.832, 11.51], [2.017, 4.036, 12.394], [4.741, 8.423, 7.795], [3.573, 7.203, 12.748], [3.966, 7.382, 14.315], [5.104, 2.772, 8.897], [7.674, 9.547, 11.461], [5.697, 9.625, 5.718], [1.774, 3.389, 8.251], [7.07, 3.425, 10.541], [5.662, 4.224, 6.783], [7.039, 4.657, 18.239], [3.788, 7.325, 8.551], [6.406, 9.388, 10.412], [4.322, 4.548, 23.123], [7.822, 9.801, 23.141], [6.072, 1.884, 22.026], [7.822, 0.769, 21.748], [2.585, 7.37, 19.973], [7.687, 2.208, 17.558], [6.074, 8.506, 23.51], [4.323, 3.295, 21.538], [7.826, 8.55, 21.555], [5.306, 7.492, 17.439], [0.28, 9.975, 18.608], [6.07, 5.696, 23.555], [6.069, 0.45, 23.562], [9.453, 0.502, 15.832], [7.977, 8.185, 15.222], [6.943, 8.493, 16.93], [4.374, 8.096, 19.25], [9.676, 6.717, 15.877], [9.652, 7.321, 19.892], [4.322, 0.768, 21.741], [7.357, 6.624, 13.735], [4.147, 3.257, 19.428], [4.322, 9.802, 23.138], [0.822, 0.769, 21.741], [0.822, 4.55, 23.128], [6.988, 3.848, 16.274], [4.324, 8.548, 21.554], [6.078, 0.754, 18.085], [7.821, 4.548, 23.126], [0.442, 7.892, 14.813], [2.572, 0.452, 23.559], [0.242, 2.021, 14.012], [7.797, 10.076, 18.019], [1.088, 4.76, 18.337], [2.574, 7.138, 22.035], [9.569, 3.256, 23.501], [8.321, 7.117, 17.534], [1.549, 10.474, 15.557], [7.987, 6.304, 19.327], [0.869, 8.162, 19.169], [9.575, 8.508, 23.511], [7.91, 3.204, 19.427], [9.486, 1.943, 19.722], [6.04, 2.186, 19.771], [7.823, 6.024, 21.743], [9.571, 1.887, 22.03], [2.782, 8.642, 17.885], [9.574, 7.139, 22.036], [2.574, 5.697, 23.556], [5.14, 9.901, 19.072], [9.47, 6.215, 13.681], [6.932, 2.536, 14.752], [2.477, 2.388, 19.862], [2.573, 3.257, 23.494], [0.818, 3.296, 21.544], [9.573, 0.452, 23.563], [2.572, 1.885, 22.024], [7.822, 3.296, 21.541], [5.895, 10.276, 16.261], [9.572, 5.697, 23.556], [0.824, 6.021, 21.742], [9.137, 4.693, 19.695], [0.822, 8.547, 21.554], [9.614, 0.839, 17.889], [0.822, 9.803, 23.137], [6.073, 7.139, 22.034], [6.071, 3.254, 23.495], [1.95, 8.487, 16.075], [2.44, 3.638, 16.367], [3.556, 8.89, 14.767], [4.324, 6.021, 21.737], [2.572, 8.509, 23.508], [4.033, 4.971, 18.669], [5.511, 0.399, 13.575], [0.506, 7.438, 17.277], [3.939, 2.074, 14.913], [5.0, 4.24, 16.037], [5.316, 2.296, 13.539], [10.159, 8.109, 12.666], [0.214, 2.51, 17.356], [0.659, 3.406, 19.622], [6.154, 7.102, 19.9], [4.24, 0.132, 14.958], [0.129, 4.799, 15.814], [7.36, 0.328, 14.502], [7.696, 8.267, 12.508], [0.246, 4.223, 13.582], [4.199, 5.869, 16.958], [9.836, 1.122, 11.974], [4.507, 2.195, 17.535]]}, "structure_after_r2SCAN": {"cell_angstrom": [10.5, 10.5, 29.0], "elements": "Si O O O O O Si Si Si O O Si O O O O Si O Si O O Si Si O O O Si O O Si O O Si Si O Si O Si O O Si Si Si O O O O O Si O O O O O O O O O Si O O O Si O Si O Si O O O Si O Hf Hf Hf O O O O O O O O O O O O Hf Hf Hf O O Hf Hf Hf O Hf Hf O Hf Hf O O O O O Hf O O O Hf Hf O Hf O O O Hf O Hf O O O O O O O O Hf O O O O O O Hf Hf Hf O Hf O O O O O O O O O Mg Dy O Mg O Mg O Dy O Dy Mg Dy O", "tags": "111000101110100101011000000101000111100011001001010100101011011010010101222211222112211111121122212121211122111121112212211112222212212122211122111111111111111111", "positions_angstrom": [[8.104, 4.396, 11.233], [8.929, 5.217, 10.072], [3.731, 10.508, 9.532], [1.648, 9.165, 5.815], [3.771, 7.743, 5.437], [7.476, 1.032, 6.078], [0.105, 0.6, 14.626], [8.667, 5.42, 8.492], [3.559, 3.033, 15.95], [2.646, 1.738, 11.288], [4.481, 3.446, 11.395], [5.131, 8.196, 6.224], [2.8, 6.643, 15.338], [7.151, 5.95, 8.372], [3.136, 3.356, 7.381], [7.685, 0.386, 12.322], [9.757, 3.975, 6.469], [7.125, 5.287, 12.129], [4.71, 3.02, 7.353], [0.812, 0.302, 10.334], [2.228, 3.964, 9.728], [0.182, 9.459, 6.431], [2.316, 7.725, 6.134], [6.136, 0.165, 8.101], [9.752, 8.157, 6.094], [8.655, 4.036, 7.658], [6.038, 0.501, 6.541], [2.63, 9.505, 11.64], [9.465, 2.635, 5.664], [2.767, 3.38, 11.185], [4.958, 1.707, 6.415], [1.26, 6.576, 5.714], [10.224, 6.617, 6.279], [2.523, 0.262, 10.648], [7.529, 5.464, 15.236], [5.62, 2.776, 10.381], [5.29, 6.986, 14.236], [5.891, 5.716, 7.383], [1.317, 1.88, 8.682], [0.708, 3.971, 7.186], [5.408, 0.005, 9.583], [0.637, 3.975, 16.828], [0.189, 0.71, 8.841], [9.818, 6.382, 7.851], [1.064, 7.412, 11.288], [0.458, 9.828, 8.007], [9.933, 0.17, 5.716], [5.712, 1.208, 10.647], [9.016, 1.282, 6.432], [10.332, 10.214, 13.253], [6.062, 6.858, 6.209], [9.017, 9.783, 10.606], [9.345, 1.273, 8.052], [4.539, 5.926, 8.274], [3.524, 7.552, 10.101], [2.402, 7.455, 7.744], [9.221, 3.488, 11.988], [9.585, 5.311, 5.541], [2.578, 7.857, 11.4], [1.999, 4.078, 12.367], [4.741, 8.423, 7.795], [3.274, 7.106, 12.646], [3.724, 7.36, 14.181], [5.104, 2.772, 8.897], [7.575, 9.563, 11.318], [5.697, 9.625, 5.718], [1.774, 3.389, 8.251], [7.092, 3.365, 10.474], [5.662, 4.224, 6.783], [6.676, 4.705, 17.996], [3.788, 7.325, 8.551], [6.251, 9.347, 10.357], [3.938, 4.564, 22.872], [7.438, 9.816, 22.89], [5.688, 1.899, 21.775], [7.438, 0.784, 21.497], [2.222, 7.375, 19.721], [7.338, 2.252, 17.28], [5.69, 8.522, 23.259], [3.939, 3.311, 21.287], [7.442, 8.566, 21.304], [4.956, 7.527, 17.208], [-0.084, 10.007, 18.363], [5.686, 5.711, 23.304], [5.685, 0.465, 23.311], [9.265, 0.493, 15.57], [7.68, 8.251, 14.991], [6.59, 8.514, 16.672], [4.021, 8.145, 19.044], [9.4, 6.777, 15.722], [9.281, 7.348, 19.648], [3.938, 0.783, 21.49], [7.159, 6.672, 13.553], [3.766, 3.237, 19.194], [3.938, 9.818, 22.886], [0.438, 0.785, 21.49], [0.438, 4.565, 22.877], [6.654, 3.916, 16.054], [3.94, 8.563, 21.303], [5.714, 0.783, 17.84], [7.436, 4.564, 22.875], [0.169, 7.984, 14.674], [2.188, 0.468, 23.308], [0.087, 2.078, 13.884], [7.462, 10.131, 17.69], [0.834, 4.761, 18.164], [2.19, 7.154, 21.784], [9.184, 3.272, 23.25], [7.978, 7.172, 17.311], [1.413, 10.529, 15.39], [7.62, 6.33, 19.096], [0.506, 8.204, 18.996], [9.191, 8.524, 23.26], [7.544, 3.228, 19.184], [9.099, 1.95, 19.468], [5.672, 2.2, 19.511], [7.439, 6.039, 21.492], [9.187, 1.902, 21.779], [2.471, 8.76, 17.719], [9.19, 7.155, 21.785], [2.19, 5.712, 23.305], [4.842, 9.93, 18.857], [9.281, 6.25, 13.536], [6.612, 2.624, 14.518], [2.098, 2.362, 19.615], [2.189, 3.272, 23.242], [0.433, 3.312, 21.293], [9.189, 0.467, 23.311], [2.188, 1.901, 21.773], [7.438, 3.312, 21.29], [5.502, 10.303, 16.038], [9.188, 5.712, 23.305], [0.44, 6.037, 21.491], [8.779, 4.709, 19.435], [0.438, 8.562, 21.303], [9.27, 0.862, 17.639], [0.438, 9.819, 22.886], [5.689, 7.154, 21.783], [5.687, 3.27, 23.244], [1.709, 8.514, 15.919], [2.081, 3.659, 16.078], [3.311, 8.875, 14.583], [3.939, 6.037, 21.486], [2.188, 8.524, 23.257], [3.709, 4.953, 18.458], [5.229, 0.456, 13.372], [0.234, 7.452, 17.104], [3.601, 2.127, 14.65], [4.667, 4.269, 15.799], [4.996, 2.355, 13.322], [10.022, 8.145, 12.54], [-0.125, 2.555, 17.147], [0.284, 3.393, 19.379], [5.785, 7.123, 19.656], [3.879, 0.174, 14.7], [-0.184, 4.863, 15.674], [7.023, 0.449, 14.416], [7.697, 8.202, 12.229], [0.17, 4.262, 13.52], [3.915, 5.865, 16.797], [9.65, 1.183, 11.87], [4.137, 2.204, 17.275]]}, "notes_on_the_results": {"known_limit": "Where our DFT code holds a lanthanide's 4f shell in the core, it uses pslibrary's PAW files with an added f projector. That projector was set by agreement with VASP, so a repeat in VASP isn't wholly independent. "}, "run_times": ["melt and quench of 2 cells with the learned potential PET-MAD, 64 runs (162 atoms): 2,444 to 7,464 s each on 4 vCPUs (AMD EPYC, Intel Xeon).", "r²SCAN relaxation in our DFT code, 128 runs (162 atoms): 111 to 1,557 s each on 16 vCPUs (AMD EPYC, Intel Xeon).", "HSE06 single point in our DFT code, 4 runs (162 atoms): 434 to 1,188 s each on 16 vCPUs (AMD EPYC, Intel Xeon)."]}